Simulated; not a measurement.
{"material": "amorphous SiO₂/largely crystalline HfO₂ with an oxide layer of 75% Gd and 25% Th", "family": "dipole layers between amorphous silica and largely crystalline hafnia", "design": {"dopant": "Gd", "codopant": "Th", "share": 25}, "added_cations_1e14_per_cm2": {"Gd": 5.44, "Th": 1.81}, "method": "Learned potentials made this structure. NEP89 quenched the two films, and PET-MAD relaxed them, and then, with every mass set to 25 u, melted the middle of the stack at 5000 K, held it at 3200 K for 4.5 ps, cooled it to 1400 K in 9 ps and then to 100 K, and relaxed it. r²SCAN in VASP at 420 eV (PAW, Γ point, dipole correction) then relaxed it for up to 12 steps, towards 0.12 eV/Å. Atoms tagged 0 stayed where the potentials put them, and those tagged 2 moved as one body. A threshold shift is the vacuum step of a blank, which is the same stack with a layer of HfO₂, less this stack's. The learned potential is poor for open 4f shells, so it melted Y in place of Gd, and only the DFT relaxation tells the two apart. There Gd is trivalent, with its 4f electrons held in the core, so their levels are left out of the gap. Our DFT code has no PAW file of Eu, Gd or Yb with 4f in the core, so VASP calculated these cells. The undoped ones are our DFT code's.", "check_against_measurements": "This method missed its check: for six elements, differences between mean shifts were 0.32 V off, where 0.25 was allowed and predicting no change gives 0.44. That supports a large change's direction, and not its size. The other quantities are unchecked. Measured with Gd alone, in other stacks: about −0.35 V from a cap of unknown dose, though +0.11 V without the gate's silicon overlayer (Caraveo-Frescas et al., Applied Physics Letters, 2012). No measured shift was compared for Th.", "limits": "There is no silicon channel, gate metal or fixed charge, and the layer was put at the interface by hand. The potentials have no explicit long-range electrostatics. PET-MAD's energies favour large dipoles more than r²SCAN's do, so it probably exaggerates differences between layers. The slab's free faces can set its gap. The melt's height is fixed by an assumed volume for each oxide, which the added thickness mostly repeats.", "note": "This is one small glass. Its step scatters from glass to glass by 0.6 to 1.2 V, depending on the layer, so only the mean of many is a prediction. A state's shares are of its weight inside VASP's PAW spheres, and another division would give other shares.", "zero_of_the_shifts": "The blank only adds HfO₂ to HfO₂, which should shift nothing, yet its vacuum step lies 0.26 ± 0.05 V from that of the stack with no layer, for an unknown cause. So the zero of these shifts is unsure by about that much, and those from the blank were mostly more negative than the measured ones.", "threshold_shift_of_all_cells_V": {"mean": -0.355, "standard_error": 0.073, "cells": 128, "mean_from_the_stack_with_no_layer": -0.09}, "r2SCAN": {"vacuum_step_hafnia_less_silica_eV": -1.947, "slab_gap_eV": 4.085, "highest_filled_state_shares": {"Si": 0.0, "O": 0.93, "Hf": 0.0, "Gd": 0.06, "Th": 0.0}, "lowest_empty_state_shares": {"Si": 0.0, "O": 0.14, "Hf": 0.83, "Gd": 0.01, "Th": 0.02}, "threshold_shift_V": 0.439, "largest_force_left_eV_per_angstrom": 0.437, "dopants": {"Gd": {"effective_coordination_number": 5.34, "oxygen_bond_angstrom": 2.303, "share_of_its_oxygens_on_Si": 0.73, "share_of_its_oxygens_on_Hf": 0.27}, "Th": {"effective_coordination_number": 5.35, "oxygen_bond_angstrom": 2.332, "share_of_its_oxygens_on_Si": 0.5, "share_of_its_oxygens_on_Hf": 0.5}}, "Si_O_Si_bridges": 39, "oxygens_on_one_Si": 18, "O_O_bonds": 0}, "structure_from_the_learned_potentials": {"cell_angstrom": [10.5, 10.5, 30.0], "elements": "Si O O O O O O Si O Si O O Si O Si Si O O O O O O O Si O Si Si Si O Si O O Si O Si O O O Si Si O O O O O O Si Si O O O O O O Si Si O O O O O Si Si O O O O Si O Si O Si O Hf Hf O Hf Hf Hf O O Hf Hf O O Hf Hf O Hf O O O O O O O Hf O Hf Hf O O O Hf O O O O O O Hf O O Hf O O O Hf O O O Hf O O O Hf O Hf O O O O O O O Hf Hf O Hf Hf O O O O O Gd Gd O O Gd O O O O Gd O Th O O O Gd O O Th Gd", "tags": "000101010101000101100110101010011100000101101001111000110010110010111110122221212221221211212122211112212211221111111222222112211121212112212111111111111111111111111", "positions_angstrom": [[4.192, 7.309, 6.54], [10.113, 2.678, 7.216], [5.676, 0.878, 5.418], [4.505, 4.814, 12.372], [7.445, 2.252, 6.924], [6.023, 5.437, 14.515], [2.158, 2.069, 6.695], [5.009, 10.103, 14.272], [2.629, 6.923, 6.313], [10.445, 2.711, 16.021], [1.363, 6.406, 8.641], [2.427, 5.198, 10.748], [7.486, 5.762, 8.875], [6.693, 7.176, 8.762], [5.198, 10.013, 6.237], [8.262, 0.33, 10.084], [8.448, 8.192, 6.674], [7.742, 5.104, 10.318], [9.049, 6.246, 12.216], [10.499, 6.681, 6.273], [5.989, 3.708, 5.55], [4.056, 3.185, 10.344], [7.768, 7.784, 14.181], [3.377, 1.341, 7.49], [9.374, 9.962, 15.886], [1.363, 6.176, 7.013], [0.342, 10.427, 15.344], [5.959, 2.256, 6.3], [5.542, 10.007, 12.767], [1.162, 3.162, 7.376], [6.44, 9.789, 7.258], [8.835, 3.621, 12.293], [1.297, 4.945, 9.623], [9.244, 0.421, 11.328], [8.837, 1.728, 7.521], [5.156, 6.067, 6.181], [8.263, 9.516, 9.077], [6.666, 4.734, 7.92], [5.213, 7.354, 9.378], [4.815, 2.413, 15.457], [4.788, 8.552, 5.634], [4.138, 0.601, 11.04], [4.819, 5.905, 10.049], [4.737, 2.256, 7.4], [6.697, 0.358, 10.567], [1.644, 3.34, 8.932], [6.424, 5.077, 6.326], [5.394, 10.112, 11.14], [1.454, 9.389, 15.964], [10.319, 3.008, 14.437], [4.214, 2.475, 16.975], [8.926, 6.031, 8.191], [8.643, 1.626, 9.128], [3.774, 10.405, 6.906], [4.556, 5.055, 13.958], [9.017, 4.894, 11.308], [4.245, 7.67, 8.138], [7.83, 5.786, 5.826], [5.177, 8.614, 10.453], [1.404, 4.589, 6.69], [0.581, 0.157, 13.801], [9.0, 6.892, 13.688], [8.938, 6.659, 6.681], [8.978, 0.225, 6.909], [9.512, 1.816, 18.879], [2.813, 1.052, 8.988], [10.38, 4.787, 10.401], [3.16, 1.757, 10.44], [1.888, 1.96, 11.388], [3.99, 4.731, 10.841], [6.305, 9.953, 15.255], [8.029, 9.513, 7.466], [9.754, 7.061, 18.666], [9.61, 1.448, 24.155], [4.362, 9.282, 23.054], [0.863, 7.843, 24.578], [6.111, 1.446, 24.156], [0.774, 2.996, 19.159], [9.61, 6.698, 24.154], [4.416, 9.568, 20.685], [2.612, 8.165, 22.762], [7.86, 9.284, 23.057], [2.611, 6.694, 24.151], [4.331, 4.265, 20.874], [0.858, 5.402, 24.521], [0.861, 4.031, 23.052], [9.617, 5.67, 20.45], [7.856, 5.404, 24.528], [2.646, 0.399, 20.445], [2.37, 9.558, 18.876], [7.862, 2.597, 24.581], [0.752, 1.272, 16.236], [6.111, 2.917, 22.766], [8.828, 2.586, 16.376], [7.862, 7.846, 24.582], [4.36, 7.843, 24.58], [7.859, 4.034, 23.055], [0.884, 4.234, 20.82], [7.959, 8.25, 19.121], [6.181, 0.372, 20.384], [7.867, 9.51, 20.932], [2.611, 2.914, 22.76], [4.359, 2.594, 24.58], [4.192, 8.121, 18.748], [7.856, 0.155, 24.53], [9.599, 0.195, 22.57], [9.544, 4.299, 18.997], [7.021, 10.052, 18.701], [0.863, 2.593, 24.579], [2.606, 0.19, 22.569], [2.603, 5.627, 20.463], [4.209, 6.792, 20.548], [2.561, 1.734, 18.812], [4.474, 3.006, 19.128], [4.595, 9.633, 17.526], [2.721, 4.291, 18.865], [0.834, 6.798, 20.784], [0.861, 9.281, 23.053], [9.61, 8.169, 22.766], [6.106, 0.194, 22.57], [0.858, 0.152, 24.523], [4.361, 4.032, 23.053], [2.607, 5.44, 22.568], [6.283, 1.902, 18.683], [7.826, 1.605, 20.759], [6.111, 6.695, 24.154], [6.105, 5.443, 22.568], [6.035, 5.822, 20.459], [6.072, 7.47, 19.163], [0.845, 1.53, 20.619], [4.361, 0.152, 24.525], [7.68, 8.039, 17.067], [6.112, 8.168, 22.766], [4.408, 6.808, 17.096], [9.598, 5.444, 22.569], [7.869, 3.105, 19.369], [9.579, 0.432, 20.456], [9.61, 2.919, 22.766], [2.611, 1.445, 24.153], [0.825, 8.256, 19.388], [4.36, 5.401, 24.524], [7.94, 6.77, 20.58], [7.855, 4.309, 20.962], [0.839, 3.638, 17.025], [4.074, 3.672, 14.74], [0.036, 1.741, 12.389], [8.11, 3.824, 14.465], [4.213, 0.97, 14.845], [10.391, 7.694, 14.008], [2.037, 7.869, 14.417], [6.113, 4.404, 18.987], [6.418, 2.378, 15.326], [9.73, 9.542, 18.961], [2.357, 6.938, 18.739], [2.948, 0.366, 17.034], [3.378, 6.068, 14.462], [7.511, 0.523, 16.771], [0.88, 9.537, 20.967], [9.007, 5.726, 14.908], [1.258, 6.72, 16.131], [6.06, 7.597, 15.574], [4.444, 1.575, 20.522], [4.095, 8.814, 14.587], [2.736, 5.362, 16.758], [9.642, 7.582, 16.251]]}, "structure_after_r2SCAN": {"cell_angstrom": [10.5, 10.5, 30.0], "elements": "Si O O O O O O Si O Si O O Si O Si Si O O O O O O O Si O Si Si Si O Si O O Si O Si O O O Si Si O O O O O O Si Si O O O O O O Si Si O O O O O Si Si O O O O Si O Si O Si O Hf Hf O Hf Hf Hf O O Hf Hf O O Hf Hf O Hf O O O O O O O Hf O Hf Hf O O O Hf O O O O O O Hf O O Hf O O O Hf O O O Hf O O O Hf O Hf O O O O O O O Hf Hf O Hf Hf O O O O O Gd Gd O O Gd O O O O Gd O Th O O O Gd O O Th Gd", "tags": "000101010101000101100110101010011100000101101001111000110010110010111110122221212221221211212122211112212211221111111222222112211121212112212111111111111111111111111", "positions_angstrom": [[4.192, 7.309, 6.54], [10.113, 2.678, 7.216], [5.676, 0.878, 5.418], [4.69, 4.684, 12.257], [7.445, 2.252, 6.924], [6.333, 5.073, 14.423], [2.158, 2.069, 6.695], [5.268, 9.832, 14.2], [2.629, 6.923, 6.313], [10.684, 2.399, 16.026], [1.363, 6.406, 8.641], [2.486, 5.145, 10.731], [7.486, 5.762, 8.875], [6.693, 7.176, 8.762], [5.198, 10.013, 6.237], [8.272, 0.326, 10.07], [8.448, 8.192, 6.674], [7.758, 5.058, 10.304], [9.198, 6.123, 12.146], [10.499, 6.681, 6.273], [5.989, 3.708, 5.55], [4.108, 3.144, 10.242], [7.919, 7.591, 14.024], [3.377, 1.341, 7.49], [9.661, 9.666, 15.79], [1.363, 6.176, 7.013], [0.6, 10.159, 15.197], [5.959, 2.256, 6.3], [5.675, 9.876, 12.678], [1.162, 3.162, 7.376], [6.44, 9.789, 7.258], [8.944, 3.516, 12.247], [1.331, 4.927, 9.606], [9.26, 0.32, 11.311], [8.837, 1.728, 7.521], [5.156, 6.067, 6.181], [8.263, 9.516, 9.077], [6.666, 4.734, 7.92], [5.213, 7.354, 9.378], [5.117, 2.124, 15.358], [4.788, 8.552, 5.634], [4.181, 0.575, 11.036], [4.835, 5.893, 10.012], [4.737, 2.256, 7.4], [6.701, 0.385, 10.51], [1.644, 3.34, 8.932], [6.424, 5.077, 6.326], [5.438, 10.091, 11.086], [1.718, 9.08, 15.758], [10.464, 2.765, 14.463], [4.567, 2.271, 16.877], [8.926, 6.031, 8.191], [8.643, 1.626, 9.128], [3.774, 10.405, 6.906], [4.863, 4.75, 13.843], [9.066, 4.791, 11.244], [4.245, 7.67, 8.138], [7.83, 5.786, 5.826], [5.17, 8.604, 10.429], [1.404, 4.589, 6.69], [0.739, -0.054, 13.657], [9.188, 6.728, 13.627], [8.938, 6.659, 6.681], [8.978, 0.225, 6.909], [10.022, 1.325, 18.784], [2.813, 1.052, 8.988], [10.411, 4.724, 10.33], [3.222, 1.737, 10.422], [1.983, 1.971, 11.39], [4.057, 4.672, 10.769], [6.596, 9.661, 15.115], [8.029, 9.513, 7.466], [10.169, 6.573, 18.593], [10.082, 0.92, 23.986], [4.835, 8.753, 22.885], [1.336, 7.314, 24.409], [6.583, 0.918, 23.986], [1.257, 2.489, 19.061], [10.082, 6.169, 23.985], [4.873, 9.062, 20.536], [3.084, 7.636, 22.592], [8.332, 8.756, 22.888], [3.084, 6.166, 23.982], [4.797, 3.762, 20.729], [1.33, 4.873, 24.351], [1.334, 3.502, 22.883], [10.053, 5.178, 20.313], [8.328, 4.876, 24.358], [3.111, -0.11, 20.291], [2.815, 9.033, 18.738], [8.334, 2.068, 24.412], [1.021, 0.965, 16.123], [6.584, 2.388, 22.597], [9.096, 2.299, 16.52], [8.335, 7.317, 24.412], [4.833, 7.314, 24.411], [8.332, 3.506, 22.886], [1.36, 3.722, 20.7], [8.378, 7.77, 19.018], [6.632, -0.093, 20.256], [8.348, 9.012, 20.79], [3.084, 2.386, 22.591], [4.831, 2.065, 24.41], [4.622, 7.615, 18.661], [8.329, -0.373, 24.361], [10.072, -0.333, 22.401], [10.031, 3.805, 18.894], [7.45, 9.585, 18.607], [1.336, 2.064, 24.41], [3.079, -0.338, 22.4], [3.04, 5.122, 20.331], [4.65, 6.272, 20.409], [3.003, 1.222, 18.666], [4.93, 2.554, 18.996], [5.032, 9.102, 17.374], [3.154, 3.798, 18.752], [1.281, 6.285, 20.668], [1.334, 8.752, 22.884], [10.082, 7.641, 22.597], [6.579, -0.334, 22.4], [1.33, -0.376, 24.353], [4.833, 3.504, 22.884], [3.08, 4.912, 22.399], [6.705, 1.438, 18.527], [8.287, 1.109, 20.568], [6.584, 6.166, 23.985], [6.578, 4.915, 22.399], [6.498, 5.323, 20.314], [6.507, 6.996, 19.077], [1.328, 1.01, 20.495], [4.834, -0.377, 24.356], [8.052, 7.635, 16.986], [6.584, 7.639, 22.597], [4.821, 6.297, 17.062], [10.071, 4.916, 22.4], [8.363, 2.62, 19.178], [10.044, -0.073, 20.298], [10.083, 2.39, 22.597], [3.084, 0.917, 23.983], [1.262, 7.737, 19.279], [4.833, 4.872, 24.355], [8.376, 6.265, 20.454], [8.324, 3.795, 20.795], [1.208, 3.285, 16.943], [4.37, 3.324, 14.545], [0.128, 1.622, 12.35], [8.3, 3.638, 14.428], [4.477, 0.67, 14.839], [10.627, 7.463, 13.915], [2.333, 7.52, 14.218], [6.58, 3.925, 18.849], [6.716, 2.053, 15.234], [10.195, 9.04, 18.809], [2.776, 6.434, 18.633], [3.318, -0.149, 16.88], [3.741, 5.769, 14.433], [7.795, 0.154, 16.683], [1.343, 9.022, 20.816], [9.221, 5.573, 14.864], [1.672, 6.409, 16.023], [6.355, 7.299, 15.545], [4.889, 1.072, 20.35], [4.336, 8.563, 14.55], [3.085, 4.919, 16.652], [10.081, 7.324, 16.196]]}, "run_times": ["melt and quench of 2 cells with the learned potential PET-MAD, 64 runs (165 atoms): 2,091 to 6,829 s each on 4 vCPUs (AMD EPYC, Intel Xeon).", "r²SCAN relaxation in VASP, 128 runs (165 atoms): 1,042 to 4,880 s each on 16 vCPUs (AMD EPYC, Intel Xeon).", "HSE06 single point in VASP, 4 runs (165 atoms): 1,781 to 2,546 s each on 16 vCPUs (AMD EPYC)."]}